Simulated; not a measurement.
{"formula": "V8Cr2Mn", "space_group": "C2/m", "property": "relaxed structure and formation energy", "method": {"name": "r²SCAN", "program": "dft", "known_error": "On magnetic metals in our tests, it missed measured formation enthalpies by 0.08 eV per atom and volumes by 2% on average. Its competing phases and elements may have used any of our builds. Put on one zero, their energies agreed within 0.13 meV per atom in nine of ten, but about one magnetic run in fifty ended in another state."}, "notes": ["A learned potential took the relaxation's first steps, and DFT finished it. No distortion of lower symmetry was looked for, except any that an order of spins or orbitals brings, so the crystal may be unstable against one.", "The hull is built from a list of measured and predicted phases of these elements, in the same method. Most of those were relaxed by a learned potential and then loosely by DFT, which in a few left the potential's cell as it was.", "In our tests the cohesive energies of 22 transition metals missed by 0.4 eV per atom on average, and a compound carries its elements' errors in proportion.", "The states at the Fermi level are averaged over about 0.1 eV.", "A label such as V1 counts that element's sites, in the structure's order.", "The formation energy is relative to bcc V, antiferromagnetic bcc Cr and antiferromagnetic δ-Mn (lower in r²SCAN than its usual form).", "Our list of phases has no other structure of this formula, so none was compared.", "r²SCAN puts the magnetic metals Cr, Fe and Co too low in energy beside many of their compounds, so one that has been made can seem unstable, most of all where that element is among its competing phases. In our tests, the formation energies of CoSb, Co₂P, Zr₂Co, HfCo₂, FeGe, FeSi and Cr₃Si lay about 0.1 to 0.2 eV per atom above measured ones, but those of Pt's alloys with Cr or Fe (CrPt₃, FePt, FePt₃ and Fe₃Pt) lay about as far below.", "r²SCAN can give a metal moments that are too large, or that the real one lacks, and can choose the wrong order."], "caution": "Some of these results are doubtful; see the notes after them.", "values": {"formation_energy_eV_per_atom": -0.025, "energy_above_hull_meV_per_atom": 16, "cohesive_energy_eV_per_atom": 4.35, "band_gap_eV": 0.0, "states_at_fermi_level_per_eV_per_atom": 0.88, "unenhanced_sommerfeld_coefficient_mJ_per_K2_per_mol_of_atoms": 2.06, "density_g_per_cm3": 6.73, "volume_Å3_per_atom": 12.7, "magnetic_order": "ferrimagnetic", "kind_of_order_is_decided_in_this_method": false, "net_moment_μB_per_formula_unit": 1.9, "dimensions_of_bonding": 3, "is_polar": false, "nearest_neighbours_Å": {"V–Cr": 2.45, "V–Mn": 2.48}, "neighbours": {"V1": "2 Mn at 2.48 and 3.00 Å, 2 Cr at 2.54 Å and 10 V at 2.54 to 2.90 Å", "V2": "1 Mn at 2.51 Å, 3 Cr (2 at 2.54 and 1 at 2.55 Å) and 10 V at 2.59 to 2.95 Å", "V3": "4 Cr (1 at 2.45, 1 at 2.98 and 2 at 2.99 Å) and 10 V at 2.53 to 2.94 Å", "V4": "3 Cr (1 at 2.50, 1 at 2.51 and 1 at 3.01 Å), 2 Mn at 2.53 Å and 9 V at 2.53 to 2.93 Å", "Cr": "12 V (8 at 2.45 to 2.55 and 4 at 2.98 to 3.01 Å) and 2 Mn at 2.93 Å", "Mn": "10 V (8 at 2.48 to 2.53 and 2 at 3.00 Å) and 4 Cr at 2.93 Å"}, "lowest_mixture_of_other_formulas": [{"formula": "V", "share_of_atoms": 0.636}, {"formula": "VMn", "space_group": "Pm-3m", "share_of_atoms": 0.182, "formation_energy_eV_per_atom": -0.224, "structure_is_from": "the Materials Project"}, {"formula": "Cr", "share_of_atoms": 0.182}], "energy_above_that_mixture_meV_per_atom": 16}, "structure": {"cell": {"a": 13.69, "b": 4.181, "c": 4.882, "beta": 90.62}, "sites": [["V", "4i", 0.0903, 0, 0.4433], ["V", "4i", 0.1803, 0, 0.9119], ["V", "4i", 0.277, 0, 0.3769], ["V", "4i", 0.457, 0, 0.2637], ["Cr", "4i", 0.3634, 0, 0.819], ["Mn", "2a", 0, 0, 0]], "relaxed_in": "r²SCAN", "before_relaxation": {"source": "a calculated one from the Alexandria database", "space_group": "C2/m", "cell": {"a": 13.796, "b": 4.17, "c": 4.875, "beta": 90.83}, "sites": [["V", "4i", 0.0896, 0, 0.4398], ["V", "4i", 0.1802, 0, 0.9128], ["V", "4i", 0.2759, 0, 0.3742], ["V", "4i", 0.4566, 0, 0.2622], ["Cr", "4i", 0.3635, 0, 0.8172], ["Mn", "2a", 0, 0, 0]]}}, "notes_on_the_results": {"notes": ["The relaxed crystal is itself among the listed phases, one from Alexandria.", "The magnetic order is undecided, since the lowest states are too close to rank with confidence."]}, "run_times": {"relaxation_and_ground_state": ["The learned potential PET-OMat, first guess at the structure, which DFT may not use (11 atoms): 9 s on 4 vCPUs (AMD EPYC).", "r²SCAN single point, 2 runs (11 atoms): 20 s (320 k-points, light settings) and 27 s (72 k-points, spin-polarised) on 4 vCPUs (AMD EPYC).", "r²SCAN single point, 95 runs: from 12 s (11 atoms, 672 k-points) to 40 s (11 atoms, 320 k-points, spin-polarised, light settings) on 16 vCPUs (AMD EPYC), summing to 36 min.", "r²SCAN relaxation, 6 runs: from 12 s (11 atoms, 270 k-points, 6 steps) to 97 s (22 atoms, 144 k-points, spin-polarised, 12 steps) on 16 vCPUs (AMD EPYC), summing to 5.8 min.", "r²SCAN single point, 2 runs (11 atoms, spin-polarised, light settings): 2.6 min (320 k-points) and 3.5 min (270 k-points) on 16 vCPUs (AMD EPYC).", "r²SCAN single point with band energies (11 atoms, 672 k-points, bands at 429 k-points, spin-polarised): 37 s on 16 vCPUs (AMD EPYC).", "Together these used 13 vCPU-hours."]}}